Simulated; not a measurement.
{"formula": "LaNb6Sn5", "space_group": "R-3m", "property": "Mössbauer parameters", "of": {"nucleus": "119Sn"}, "method": {"name": "r²SCAN", "program": "dft", "known_error": "In our tests its isomer shifts missed 27 measured ones by 0.12 mm/s on average, and its splittings were typically a quarter off, and too large for tin(II)."}, "notes": ["The parameters are for atoms at rest. Velocities are for the γ ray of 23.87 keV. The splitting has the sign of eQVzz, for the excited level's tabulated quadrupole moment Q of −132 mb (Stone, IAEA, INDC(NDS)-0833, 2021). A site's number counts its element's sites in the structure's order.", "The isomer shift is against CaSnO₃ or SnO₂, from the density at the nucleus by a straight line that is fitted to the measured shifts of 27 sites. How well it ranks similar crystals hasn't been tested.", "Spin–orbit coupling is left out, which can move the gradients at and beside Sn. In our tests it moved some heavy elements' by next to nothing, and Bi's in Bi₂Se₃ by over half."], "structure": {"cell": {"a": 5.846, "c": 52.092}, "sites": [["La", "6c", 0, 0, 0.0902], ["Nb", "18h", 0.16, 0.84, 0.4733], ["Nb", "18h", 0.1665, 0.8335, 0.2871], ["Sn", "6c", 0, 0, 0.029], ["Sn", "6c", 0, 0, 0.1492], ["Sn", "6c", 0, 0, 0.2404], ["Sn", "6c", 0, 0, 0.3333], ["Sn", "6c", 0, 0, 0.4256]], "relaxed_in": "r²SCAN", "starting_structure": "a guess, made by putting other elements into another crystal's structure, and relaxing or resizing it with learned potentials"}, "values": {"sites": {"Sn1": {"isomer_shift_mm_per_s": 1.76, "quadrupole_splitting_mm_per_s": -0.49, "Vzz_1e21_V_per_m2": 5.9, "asymmetry": 0, "Vzz_axis": "along c (along its bonds to La and Sn)"}, "Sn2": {"isomer_shift_mm_per_s": 1.56, "quadrupole_splitting_mm_per_s": 0.3, "Vzz_1e21_V_per_m2": -3.65, "asymmetry": 0, "Vzz_axis": "along c (towards a neighbouring La)"}, "Sn3": {"isomer_shift_mm_per_s": 1.77, "quadrupole_splitting_mm_per_s": 1.5, "Vzz_1e21_V_per_m2": -18.1, "asymmetry": 0, "Vzz_axis": "along c"}, "Sn4": {"isomer_shift_mm_per_s": 1.92, "quadrupole_splitting_mm_per_s": 2.18, "Vzz_1e21_V_per_m2": -26.3, "asymmetry": 0, "Vzz_axis": "along c"}, "Sn5": {"isomer_shift_mm_per_s": 1.75, "quadrupole_splitting_mm_per_s": 1.52, "Vzz_1e21_V_per_m2": -18.4, "asymmetry": 0, "Vzz_axis": "along c"}}, "mean_isomer_shift_mm_per_s": 1.75}, "ground_state": {"method": "r²SCAN", "program": "dft", "energy_above_hull_meV_per_atom": 0, "magnetic_order": "none"}, "notes_on_the_results": {"notes": ["By Löwdin's projections, Sn3's valence shell holds 1.31 s and 2.91 p electrons, of which the p orbital along the axis of Vzz holds 1.11 electrons, and the two across it 0.90 each on average; Sn4's valence shell holds 1.36 s and 2.70 p electrons, of which the p orbital along the axis of Vzz holds 1.08 electrons, and the two across it 0.81 each on average; Sn5's valence shell holds 1.28 s and 2.88 p electrons, of which the p orbital along the axis of Vzz holds 1.08 electrons, and the two across it 0.90 each on average. These counts move charge from anions to cations, so they compare only between sites with like neighbours, and to about 0.03 electron. In our tests such counts followed large changes of a gradient, but not always those of about 10%. In a few test crystals an s electron was worth about +3.6 mm/s of shift, and a p electron −0.4."]}, "run_times": {"this_property": ["r²SCAN single point with electric field gradients, 2 runs (24 atoms): 23 s (196 k-points) and 49 s (432 k-points) on 16 vCPUs (Intel Xeon).", "r²SCAN single point (24 atoms, 196 k-points): 32 s on 16 vCPUs (Intel Xeon).", "Together these used 28 vCPU-minutes."]}}